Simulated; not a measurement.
{"formula": "LuScO3", "space_group": "P6_3cm", "property": "elastic stiffness", "method": {"name": "r²SCAN, from the stresses under strains of about 1% with the atoms relaxed, at 0 K", "program": "dft", "known_error": "In our tests of r²SCAN on semiconductors and insulators without moments, the bulk modulus was typically 6% from the measured one (167 crystals), and the shear modulus 4%, mostly too high (57)."}, "notes": ["The constants are the independent ones, in Voigt's notation, with x along a and y in the plane of a and b.", "The first three moduli are a polycrystal's, as Hill's means of Reuss's and Voigt's bounds, and they give the sound speeds and the Debye temperature. The hydrostatic bulk modulus is a single crystal's, in the limit of zero pressure. The minimum conductivity is Cahill's estimate of what vibrations alone would carry in the same solid fully disordered, at high temperature, and isn't the crystal's.", "An elastically stable crystal can still have unstable vibrations.", "The remaining notes are on the crystal's structure and ground state.", "The gap in r²SCAN is typically 20 to 30% too narrow, by our tests."], "values": {"bulk_modulus_GPa": 168, "shear_modulus_GPa": 76.9, "young_modulus_GPa": 200, "poisson_ratio": 0.3, "elastically_stable": true, "elastic_constants_GPa": {"C11": 261, "C12": 134, "C13": 109, "C33": 285, "C44": 87.3}, "density_g_per_cm3": 6.89, "hydrostatic_bulk_modulus_GPa": 168, "bulk_modulus_bounds_GPa": [168, 168], "shear_modulus_bounds_GPa": [75.9, 77.9], "universal_anisotropy_index": 0.13, "bulk_over_shear_modulus": 2.19, "young_moduli_along_x_y_z_GPa": [180, 180, 225], "linear_compressibilities_along_x_y_z_per_TPa": [1.98, 1.98, 1.98], "longitudinal_sound_speed_km_per_s": 6.26, "transverse_sound_speed_km_per_s": 3.34, "mean_sound_speed_km_per_s": 3.73, "debye_temperature_K": 473, "minimum_lattice_thermal_conductivity_W_per_m_K": 1.3}, "structure": {"cell": {"a": 6.082, "c": 12.086}, "sites": [["Lu", "2a", 0, 0, 0], ["Lu", "4b", "1/3", "2/3", 0.0393], ["Sc", "6c", 0.3336, 0, 0.2729], ["O", "2a", 0, 0, 0.3013], ["O", "4b", "1/3", "2/3", 0.2504], ["O", "6c", 0.3055, 0, 0.1037], ["O", "6c", 0.3623, 0, 0.4405]], "relaxed_in": "r²SCAN", "starting_structure": "a calculated one from the Materials Project"}, "ground_state": {"method": "r²SCAN", "program": "dft", "energy_above_hull_meV_per_atom": 45, "magnetic_order": "none"}, "run_times": {"this_property": ["r²SCAN relaxation in a fixed cell for the elastic constants, 4 runs (30 atoms, 75 k-points, 4 steps): 93 s to 4.8 min each on 4 vCPUs, summing to 15 min."]}}